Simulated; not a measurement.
{"material": "amorphous SiO₂/largely crystalline HfO₂ with an oxide layer of 50% La and 50% Pr", "family": "dipole layers between amorphous silica and largely crystalline hafnia", "design": {"dopant": "Pr", "codopant": "La", "share": 50}, "added_cations_1e14_per_cm2": {"La": 3.63, "Pr": 3.63}, "method": "Learned potentials made this structure. NEP89 quenched the two films, and PET-MAD relaxed them, and then, with every mass set to 25 u, melted the middle of the stack at 5000 K, held it at 3200 K for 4.5 ps, cooled it to 1400 K in 9 ps and then to 100 K, and relaxed it. r²SCAN in our DFT code at 500 eV (PAW, Γ point, dipole correction) then relaxed it for up to 12 steps, towards 0.12 eV/Å. Atoms tagged 0 stayed where the potentials put them, and those tagged 2 moved as one body. The undoped stacks' and crystalline oxides' values were calculated beforehand in our DFT code, with the same PAW files. A threshold shift is the vacuum step of a blank, which is the same stack with a layer of HfO₂, less this stack's. The learned potential is poor for open 4f shells, so it melted La in place of Pr, and only the DFT relaxation tells the two apart. There Pr is trivalent, with its 4f electrons held in the core, so their levels are left out of the gap.", "check_against_measurements": "This method missed its check: for six elements, differences between mean shifts were 0.32 V off, where 0.25 was allowed and predicting no change gives 0.44. That supports a large change's direction, and not its size. The other quantities are unchecked. No measured shift was compared for Pr.", "limits": "There is no silicon channel, gate metal or fixed charge, and the layer was put at the interface by hand. The potentials have no explicit long-range electrostatics. PET-MAD's energies favour large dipoles more than r²SCAN's do, so it probably exaggerates differences between layers. The slab's free faces can set its gap. The melt's height is fixed by an assumed volume for each oxide, which the added thickness mostly repeats.", "note": "This is one small glass. Its step scatters from glass to glass by 0.6 to 1.2 V, depending on the layer, so only the mean of many is a prediction. A state's shares are as our DFT code divides it among the atoms, and another division would give other shares.", "caution": "Some of these results are doubtful; see the notes after them.", "zero_of_the_shifts": "The blank only adds HfO₂ to HfO₂, which should shift nothing, yet its vacuum step lies 0.26 ± 0.05 V from that of the stack with no layer, for an unknown cause. So the zero of these shifts is unsure by about that much, and those from the blank were mostly more negative than the measured ones.", "threshold_shift_of_all_cells_V": {"mean": -0.665, "standard_error": 0.074, "cells": 126, "mean_from_the_stack_with_no_layer": -0.4}, "r2SCAN": {"vacuum_step_hafnia_less_silica_eV": -1.01, "slab_gap_eV": 3.798, "highest_filled_state_shares": {"Si": 0.02, "O": 0.94, "Hf": 0.01, "Pr": 0.02, "La": 0.02}, "lowest_empty_state_shares": {"Si": 0.0, "O": 0.39, "Hf": 0.61, "Pr": 0.0, "La": 0.0}, "threshold_shift_V": -0.257, "largest_force_left_eV_per_angstrom": 0.054, "dopants": {"La": {"effective_coordination_number": 4.85, "oxygen_bond_angstrom": 2.37, "share_of_its_oxygens_on_Si": 0.44, "share_of_its_oxygens_on_Hf": 0.5}, "Pr": {"effective_coordination_number": 5.66, "oxygen_bond_angstrom": 2.437, "share_of_its_oxygens_on_Si": 0.27, "share_of_its_oxygens_on_Hf": 0.68}}, "Si_O_Si_bridges": 43, "oxygens_on_one_Si": 11, "O_O_bonds": 0}, "structure_from_the_learned_potentials": {"cell_angstrom": [10.5, 10.5, 30.0], "elements": "Si O Si O O O O O O Si O O Si O O O Si O O O Si O O O Si O O O O O Si O Si Si Si Si Si Si O O O O O Si Si O O O Si O O Si O Si Si O O Si O Si O O O O Si O O O O O Si O O O O Hf O O O O Hf O O Hf O Hf Hf O O O O O Hf O Hf O Hf O Hf Hf Hf O Hf O Hf O Hf O Hf O O Hf O O Hf O Hf O O O O O O Hf Hf Hf Hf O O O O Hf O O O O O O O O O Hf O O O O Pr Pr O O O O La La O O O O Pr La O O La Pr", "tags": "11010110011110111000000011111010111100011100100100101001100110111001000112222112122212121111211211121212221122211211221112111221122222221111221211111111111111111111", "positions_angstrom": [[10.358, 9.725, 14.149], [9.7, 0.382, 15.148], [9.562, 9.841, 6.73], [4.582, 7.265, 16.46], [8.583, 8.67, 6.122], [2.805, 4.28, 12.381], [2.749, 1.073, 12.595], [3.155, 3.699, 8.286], [9.185, 4.072, 6.026], [7.756, 3.504, 11.944], [1.906, 0.035, 10.345], [10.077, 7.513, 11.868], [8.069, 7.514, 9.686], [2.905, 9.26, 8.018], [3.749, 8.689, 10.624], [6.75, 4.756, 12.323], [2.495, 9.167, 9.663], [1.441, 1.63, 7.721], [7.373, 2.01, 6.205], [2.531, 6.176, 7.735], [7.741, 3.559, 6.657], [5.068, 5.57, 8.015], [2.299, 7.861, 5.795], [6.284, 1.317, 8.477], [1.415, 0.514, 11.875], [1.024, 2.974, 9.933], [9.549, 6.929, 9.391], [9.193, 3.821, 11.216], [8.708, 9.541, 13.295], [8.574, 0.166, 7.747], [8.731, 8.345, 12.241], [7.752, 3.458, 8.312], [3.927, 7.957, 12.101], [7.433, 2.262, 9.353], [5.24, 5.821, 16.959], [10.103, 2.563, 10.652], [7.122, 0.737, 7.22], [2.515, 6.272, 6.118], [0.587, 4.054, 7.741], [0.634, 9.836, 12.644], [7.934, 7.454, 17.103], [3.534, 5.488, 10.162], [2.121, 0.061, 5.817], [1.067, 1.28, 6.152], [6.663, 6.308, 11.876], [4.037, 5.784, 5.641], [10.129, 0.573, 5.818], [1.334, 8.058, 9.83], [3.575, 5.255, 8.57], [0.416, 9.106, 7.242], [8.942, 1.756, 9.791], [7.108, 8.424, 6.821], [10.244, 8.147, 14.628], [5.492, 5.781, 6.455], [1.964, 9.177, 6.692], [8.114, 8.736, 10.771], [4.036, 8.822, 13.428], [1.657, 3.068, 8.457], [7.347, 8.009, 8.381], [2.48, 5.515, 11.449], [1.0, 5.641, 10.777], [6.373, 9.893, 6.662], [5.211, 6.935, 12.034], [2.664, 6.915, 12.3], [0.263, 7.048, 10.471], [0.985, 2.749, 5.443], [1.237, 5.369, 5.57], [6.763, 2.748, 10.767], [6.233, 7.219, 6.189], [6.572, 4.59, 6.129], [0.334, 4.105, 6.14], [7.177, 6.338, 10.353], [4.0, 4.279, 20.399], [2.39, 8.146, 22.736], [0.628, 3.212, 24.552], [4.139, 7.032, 23.023], [5.885, 5.626, 22.537], [0.564, 1.528, 20.948], [4.197, 1.442, 20.867], [7.644, 0.406, 24.488], [5.839, 10.478, 20.33], [4.135, 3.216, 24.55], [0.634, 0.404, 24.494], [4.133, 1.781, 23.025], [7.814, 2.914, 16.941], [0.639, 7.029, 23.03], [9.579, 5.461, 20.491], [7.631, 3.215, 24.547], [6.172, 10.09, 15.402], [0.63, 6.826, 20.873], [5.977, 8.969, 18.728], [4.084, 4.668, 16.96], [9.382, 4.365, 24.125], [9.521, 1.301, 18.853], [5.66, 5.428, 20.424], [2.378, 0.369, 22.54], [9.343, 0.033, 20.429], [2.118, 1.511, 18.903], [7.698, 2.422, 18.873], [2.381, 4.364, 24.125], [2.419, 0.32, 20.486], [5.883, 2.897, 22.73], [0.565, 7.979, 18.952], [4.132, 5.656, 24.491], [0.629, 1.779, 23.023], [4.146, 8.464, 24.551], [7.65, 7.919, 18.997], [3.911, 9.541, 20.02], [5.884, 4.366, 24.119], [7.639, 8.465, 24.549], [5.89, 8.149, 22.728], [4.078, 8.384, 18.238], [2.07, 4.24, 18.666], [9.382, 5.625, 22.544], [2.45, 5.582, 20.349], [9.28, 9.071, 18.943], [9.392, 9.617, 24.12], [9.393, 8.147, 22.736], [6.385, 3.826, 19.452], [1.517, 9.956, 14.899], [7.713, 1.473, 20.828], [0.644, 8.462, 24.557], [9.69, 6.441, 18.735], [1.998, 4.024, 16.645], [0.526, 2.857, 19.301], [7.635, 1.781, 23.019], [5.892, 9.614, 24.12], [7.626, 6.476, 20.63], [5.596, 6.3, 18.553], [5.887, 0.372, 22.537], [7.63, 5.658, 24.497], [7.639, 7.032, 23.024], [4.136, 0.406, 24.493], [2.38, 2.893, 22.74], [9.388, 0.372, 22.533], [2.376, 5.621, 22.541], [0.846, 9.561, 20.22], [0.876, 5.441, 15.855], [4.146, 6.748, 20.942], [6.555, 5.49, 16.098], [0.633, 5.654, 24.502], [2.391, 9.615, 24.125], [6.063, 1.175, 18.731], [9.382, 2.899, 22.731], [2.494, 7.094, 18.894], [3.438, 9.796, 17.131], [4.253, 2.724, 18.655], [8.935, 5.055, 16.83], [2.683, 2.22, 16.132], [8.0, 2.646, 13.223], [7.65, 7.204, 12.848], [0.207, 1.624, 11.794], [3.865, 0.294, 14.844], [6.863, 8.057, 15.209], [0.297, 3.07, 17.225], [0.984, 8.6, 17.195], [5.226, 1.938, 13.913], [9.134, 3.922, 19.26], [7.494, 1.436, 15.024], [0.923, 0.534, 16.83], [7.56, 9.409, 20.663], [0.728, 4.299, 20.743], [4.354, 2.667, 12.124], [1.789, 7.598, 15.206]]}, "structure_after_r2SCAN": {"cell_angstrom": [10.5, 10.5, 30.0], "elements": "Si O Si O O O O O O Si O O Si O O O Si O O O Si O O O Si O O O O O Si O Si Si Si Si Si Si O O O O O Si Si O O O Si O O Si O Si Si O O Si O Si O O O O Si O O O O O Si O O O O Hf O O O O Hf O O Hf O Hf Hf O O O O O Hf O Hf O Hf O Hf Hf Hf O Hf O Hf O Hf O Hf O O Hf O O Hf O Hf O O O O O O Hf Hf Hf Hf O O O O Hf O O O O O O O O O Hf O O O O Pr Pr O O O O La La O O O O Pr La O O La Pr", "tags": "11010110011110111000000011111010111100011100100100101001100110111001000112222112122212121111211211121212221122211211221112111221122222221111221211111111111111111111", "positions_angstrom": [[10.502, 9.544, 14.068], [9.861, 0.191, 15.094], [9.562, 9.841, 6.73], [4.723, 6.856, 16.339], [8.583, 8.67, 6.122], [2.792, 4.163, 12.315], [2.817, 0.997, 12.556], [3.155, 3.699, 8.286], [9.185, 4.072, 6.026], [7.802, 3.448, 11.943], [1.933, 0.004, 10.292], [10.1, 7.406, 11.786], [8.108, 7.461, 9.644], [2.905, 9.26, 8.018], [3.754, 8.628, 10.635], [6.808, 4.704, 12.324], [2.513, 9.122, 9.655], [1.441, 1.63, 7.721], [7.373, 2.01, 6.205], [2.531, 6.176, 7.735], [7.741, 3.559, 6.657], [5.068, 5.57, 8.015], [2.299, 7.861, 5.795], [6.284, 1.317, 8.477], [1.476, 0.461, 11.831], [1.029, 2.942, 9.924], [9.581, 6.886, 9.293], [9.236, 3.782, 11.222], [8.812, 9.474, 13.232], [8.574, 0.166, 7.747], [8.787, 8.264, 12.201], [7.752, 3.458, 8.312], [3.941, 7.823, 12.069], [7.449, 2.25, 9.349], [5.397, 5.426, 16.863], [10.128, 2.512, 10.66], [7.122, 0.737, 7.22], [2.515, 6.272, 6.118], [0.587, 4.054, 7.741], [0.732, 9.739, 12.56], [8.078, 7.108, 17.013], [3.556, 5.476, 10.154], [2.121, 0.061, 5.817], [1.067, 1.28, 6.152], [6.706, 6.238, 11.819], [4.037, 5.784, 5.641], [10.129, 0.573, 5.818], [1.366, 8.001, 9.792], [3.575, 5.255, 8.57], [0.416, 9.106, 7.242], [8.955, 1.732, 9.784], [7.108, 8.424, 6.821], [10.344, 7.953, 14.456], [5.492, 5.781, 6.455], [1.964, 9.177, 6.692], [8.153, 8.666, 10.741], [4.058, 8.603, 13.444], [1.657, 3.068, 8.457], [7.347, 8.009, 8.381], [2.475, 5.412, 11.407], [1.022, 5.561, 10.686], [6.373, 9.893, 6.662], [5.236, 6.823, 11.956], [2.668, 6.796, 12.277], [0.29, 6.972, 10.388], [0.985, 2.749, 5.443], [1.237, 5.369, 5.57], [6.787, 2.726, 10.765], [6.233, 7.219, 6.189], [6.572, 4.59, 6.129], [0.334, 4.105, 6.14], [7.243, 6.258, 10.306], [4.148, 3.891, 20.301], [2.542, 7.718, 22.622], [0.78, 2.784, 24.437], [4.291, 6.604, 22.909], [6.037, 5.197, 22.423], [0.705, 1.135, 20.839], [4.35, 1.043, 20.756], [7.796, -0.023, 24.374], [5.982, 10.098, 20.195], [4.287, 2.788, 24.436], [0.786, -0.025, 24.38], [4.285, 1.353, 22.911], [7.986, 2.508, 16.806], [0.791, 6.601, 22.916], [9.718, 5.076, 20.38], [7.783, 2.787, 24.433], [6.302, 9.814, 15.319], [0.775, 6.438, 20.759], [6.127, 8.598, 18.608], [4.251, 4.267, 16.888], [9.534, 3.937, 24.01], [9.681, 0.927, 18.731], [5.808, 5.03, 20.307], [2.53, -0.059, 22.426], [9.493, -0.344, 20.309], [2.268, 1.153, 18.818], [7.83, 2.038, 18.734], [2.533, 3.936, 24.011], [2.573, -0.065, 20.376], [6.035, 2.468, 22.616], [0.706, 7.592, 18.838], [4.284, 5.228, 24.377], [0.781, 1.35, 22.908], [4.298, 8.036, 24.437], [7.796, 7.544, 18.911], [4.051, 9.157, 19.889], [6.036, 3.938, 24.005], [7.791, 8.037, 24.435], [6.042, 7.721, 22.614], [4.226, 7.977, 18.143], [2.22, 3.879, 18.58], [9.534, 5.197, 22.43], [2.598, 5.197, 20.239], [9.429, 8.687, 18.854], [9.544, 9.189, 24.006], [9.545, 7.718, 22.622], [6.523, 3.458, 19.291], [1.632, 9.714, 14.817], [7.864, 1.084, 20.702], [0.796, 8.034, 24.443], [9.826, 6.051, 18.622], [2.129, 3.715, 16.564], [0.667, 2.496, 19.213], [7.787, 1.353, 22.904], [6.044, 9.186, 24.006], [7.774, 6.086, 20.54], [5.722, 5.938, 18.451], [6.039, -0.056, 22.423], [7.782, 5.229, 24.382], [7.791, 6.604, 22.91], [4.288, -0.023, 24.379], [2.532, 2.465, 22.625], [9.54, -0.056, 22.419], [2.528, 5.192, 22.427], [1.014, 9.182, 20.074], [1.025, 5.174, 15.789], [4.297, 6.356, 20.823], [6.726, 5.11, 16.025], [0.785, 5.226, 24.387], [2.543, 9.186, 24.011], [6.188, 0.806, 18.607], [9.534, 2.471, 22.617], [2.636, 6.714, 18.782], [3.552, 9.343, 17.0], [4.371, 2.36, 18.556], [9.1, 4.686, 16.734], [2.851, 1.893, 16.146], [8.059, 2.566, 13.194], [7.682, 7.138, 12.796], [0.253, 1.559, 11.783], [4.005, 0.048, 14.826], [6.925, 7.753, 15.194], [0.429, 2.789, 17.14], [1.073, 8.241, 17.086], [5.351, 1.725, 13.918], [9.254, 3.53, 19.183], [7.663, 1.13, 14.88], [1.031, 0.186, 16.793], [7.702, 9.029, 20.548], [0.866, 3.915, 20.647], [4.448, 2.588, 12.212], [1.902, 7.357, 15.099]]}, "notes_on_the_results": {"known_limit": "Where our DFT code holds a lanthanide's 4f shell in the core, it uses pslibrary's PAW files with an added f projector. That projector was set by agreement with VASP, so a repeat in VASP isn't wholly independent. "}, "run_times": ["melt and quench of 2 cells with the learned potential PET-MAD, 64 runs (164 atoms): 2,612 to 6,873 s each on 4 vCPUs (AMD EPYC, Intel Xeon).", "r²SCAN relaxation in our DFT code, 126 runs (164 atoms): 172 to 1,145 s each on 16 vCPUs (AMD EPYC, Intel Xeon).", "HSE06 single point in our DFT code, 4 runs (164 atoms): 485 to 807 s each on 16 vCPUs (AMD EPYC, Intel Xeon)."]}